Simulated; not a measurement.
{"formula": "Sb4Te2Se", "space_group": "R-3m", "property": "Bader charges", "method": {"name": "r²SCAN+rVV10, with Bader's analysis of the density", "program": "our DFT code", "known_error": "In our tests on over 100 crystals, our DFT code's and VASP's mean charges of an element differed by 0.01 e in the median, and by about 0.3 e at most, in perchlorates, where our DFT code's match a calculation with all the electrons."}, "notes": ["Sites are numbered by element in the order of the structure's list, and are given only where an element's atoms differ by 0.05 e or more.", "A Bader charge is not an oxidation state: in a salt it's usually smaller, and in an alloy it also counts how the atoms share the space.", "Our own script averages the atoms' charges, and gives any maximum of the density on a bond between two like atoms of a non-metal or metalloid to those atoms.", "Electrons between the atoms, as in an electride, count as an atom's unless the density has a maximum there.", "The values leave out spin–orbit coupling."], "caution": "The crystal's structure or ground state is in some doubt; see the notes after the results.", "values": {"mean_charges_e": {"Sb": 0.37, "Te": -0.36, "Se": -0.74}, "charges_of_unlike_sites_e": {"Sb1": 0.04, "Sb2": 0.71, "Sb3": 0.0, "Sb4": 0.72}, "mean_basin_volumes_Å3": {"Sb": 28.3, "Te": 38.0, "Se": 28.0}}, "structure": {"cell": {"a": 4.236, "c": 83.889}, "sites": [["Sb", "6c", 0, 0, 0.0328], ["Sb", "6c", 0, 0, 0.2473], ["Sb", "6c", 0, 0, 0.319], ["Sb", "6c", 0, 0, 0.4613], ["Te", "6c", 0, 0, 0.1849], ["Te", "6c", 0, 0, 0.3988], ["Se", "6c", 0, 0, 0.1069]], "relaxed_in": "r²SCAN+rVV10", "starting_structure": "a calculated one, made by putting other elements into a structure from the Materials Project or the Crystallography Open Database and relaxing it with the learned potential PET-OMat"}, "ground_state": {"method": "r²SCAN+rVV10", "program": "our DFT code", "energy_above_hull_meV_per_atom": 4, "magnetic_order": "none"}, "notes_on_the_results": {"notes": ["The remaining notes are on the crystal's structure and ground state.", "The ground state's bands, in r²SCAN+rVV10, touch or overlap only slightly, and that functional can close a real gap.", "Spin–orbit coupling takes the ground state's density of states at the Fermi level from 0.04 to 0.08 per eV per atom."]}, "run_times": {"this_property": ["Our DFT code, r²SCAN+rVV10 single point with Bader charges (14 atoms, 256 k-points): 21 s on 16 vCPUs (AMD EPYC)."]}}